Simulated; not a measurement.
{"formula": "Ta3N5", "space_group": "Cmcm", "property": "point defect", "of": {"defect": "Si on N's site", "site": ["N", "8f", 0, 0.3079, 0.0741]}, "method": {"name": "DD-RSH-CAM supercell at one k-point, with the atoms relaxed from where r²SCAN left them after a search in PBEsol, and corrected for its size, with r²SCAN's changes of energy in a larger supercell of 160 atoms", "program": "VASP 6.6.1, with our DFT code for the band gap and the permittivities, and pydefect 0.10.1 for the correction", "known_error": "Four deep acceptors' levels were 0.4 to 1.2 eV deeper than measured; those tests had no larger supercell and no relaxation in the hybrid."}, "notes": ["VASP then relaxed the perfect cell and five of the defect's structures in DD-RSH-CAM, on the same lattice. The perfect cell's atoms moved by up to 0.01 Å, which gained 0.04 eV, and the defect's structures were given the same moves beforehand. The valence-band top is the perfect cell's highest level, moved by r²SCAN's step from its k-point to the true top. The gap of 2.35 eV is DD-RSH-CAM's by our DFT code on r²SCAN's structure, plus the 0.01 eV by which relaxing widened it at the cell's k-point. These values leave out spin–orbit coupling, which hardly changes the ground state's gap. DD-RSH-CAM's share of exact exchange falls from 100% at short range to 11% at long range, which is the inverse of the crystal's electronic permittivity, and is half way between at 0.3 Å. Where a band edge is made of d levels whose shell isn't full, DD-RSH-CAM's gap can be far too wide: by 1 to 3 eV in the monoxides from MnO to NiO (Liu et al., 2020, J. Phys.: Condens. Matter 32, 015502). In our tests it is 0.7 eV too wide in TiO₂, whose shell is empty, and in LiCoO₂, whose cobalt has no moment, it is 6.5 eV where HSE06 gives 4.2.", "The remaining notes are on the crystal's structure and ground state.", "The gap in r²SCAN is typically 20 to 30% too narrow, by our tests."], "caution": "Some of these results are doubtful; see the notes after them.", "structure": {"cell": {"a": 3.873, "b": 10.26, "c": 10.296}, "sites": [["Ta", "4c", 0, 0.1968, 0.25], ["Ta", "8f", 0, 0.1334, 0.56], ["N", "4c", 0, 0.7631, 0.25], ["N", "8f", 0, 0.047, 0.1188], ["N", "8f", 0, 0.3079, 0.0741]], "relaxed_in": "r²SCAN", "starting_structure": "a measured one from the Crystallography Open Database"}, "values": {"host_band_gap_eV": 2.35, "stable_charges": [3, 1, -1], "further_charges_may_be_stable": true, "transition_levels": [{"charges": "+3/+1", "above_valence_band_eV": 2.1, "below_conduction_band_eV": 0.25}, {"charges": "+1/-1", "above_valence_band_eV": 2.15, "below_conduction_band_eV": 0.2}]}, "ground_state": {"method": "r²SCAN", "program": "our DFT code", "energy_above_hull_meV_per_atom": 0, "magnetic_order": "none"}, "notes_on_the_results": {"notes": ["Charges from +3 to −1 were calculated, in a supercell of 80 atoms whose images lie 10.3 Å apart. There, at one mean-value k-point, away from Γ, VASP relaxed 75 defect structures with PBEsol, and then, with r²SCAN, the best at each charge that the defect held. A relaxation stops, often at its first step in the second functional, once it is predicted to gain under 4 meV more in the first or 8 meV in the second, and that gain is counted. One that runs out of steps may have up to 50 meV left. The size correction (after Kumagai and Oba) uses a static permittivity of 33 to 56 by axis. Each of three sites of N had its own search through the charges. The numbers here are for the site N3, on which the defect costs least in PBEsol at a charge of −1.", "With r²SCAN, VASP also relaxed the states that are stable or nearly so in a larger supercell, of 160 atoms whose images lie 12.9 Å apart, and corrected them likewise. That changed their energies by +0.12 eV at +3, +0.02 eV at +2, 0.00 eV at +1, −0.01 eV at 0 and 0.00 eV at −1. DD-RSH-CAM wasn't run in that cell, and its energies at those charges are given the same changes.", "As the Fermi level rises through the gap, the defect's charge goes from +3 to +1, then −1. (+3/+1) lies 2.10 eV above the valence-band top and 0.25 eV below the conduction-band bottom. It takes more than one electron at once (negative U), and there the charge +2 lies 0.12 eV higher. (+1/−1) lies 2.15 eV above the valence-band top and 0.20 eV below the conduction-band bottom. It takes more than one electron at once, but there the charge 0 lies 0.05 eV higher, so near that a negative U isn't shown.", "Counting from the valence-band top, the study from r²SCAN's energies, in HSE06's gap of 2.2 eV, has (+3/+1) at 1.92 eV; (+1/−1) unsettled at 2.10 eV. That puts (+3/+1) 0.31 eV below HSE06's conduction-band bottom. Not all of that study's levels are settled.", "At a charge of −1, it has 2 N at 1.83 Å, where N had 4 Ta at 2.04 to 2.26 Å, and lies 2.2 Å off the site. At a charge of +1, it has 2 N at 1.84 Å, where N had 4 Ta at 2.04 to 2.26 Å, and lies 2.3 Å off the site. At a charge of +3, it has 3 N at 1.71 to 1.78 Å, where N had 4 Ta at 2.04 to 2.26 Å, and lies 2.1 Å off the site.", "The defect's own relaxation in DD-RSH-CAM gained 0.05 eV at +3, 0.04 eV at +2, 0.03 eV at +1, 0.03 eV at 0 and 0.03 eV at −1.", "The following capture's numbers are only for information, and aren't settled, since one of its two states isn't counted as stable. At a charge of −1 the defect can capture a hole from the valence-band top, which frees 2.10 eV. The atoms then move, by 2.1 amu^½ Å in mass-weighted distance, and give 0.33 eV to phonons, so the emission peaks at 1.77 eV. Of that relaxation, 0.13 eV is the correction for the cell's size, mostly for the ions' polarisation beyond it. The motion and its forces are only those within the cell. By the forces that set off that motion, the phonons' mean energy is 55 meV, and so the Huang–Rhys factor is 6.0. That makes the band 0.32 eV wide at half its height in the cold, and 0.36 eV at 300 K. The two states' parabolas cross 2.4 eV up, which is the classical barrier to capture without light. Any error in DD-RSH-CAM's gap passes into these energies. This capture is at the level (0/−1), 2.10 eV above the valence-band top and 0.25 eV below the conduction-band bottom. That isn't among the levels above, since the state at a charge of 0 misses being stable by 0.05 eV where it comes nearest. In that state, with one unpaired electron and 55% of the atoms' spin on three Ta, it has 2 N at 1.84 Å, where N had 4 Ta at 2.04 to 2.26 Å, and lies 2.3 Å off the site.", "Not every starting structure settled in the search for a distortion that traps an electron at a charge of +1, so a lower state at a charge of 0 may have been missed.", "The levels on the other sites are only for information, and are from r²SCAN's energies in the first supercell, counted from HSE06's valence-band top. On N2 it costs 0.16 eV more in mid-gap, and has (+3/−1) at 2.14 eV. On N1 it costs 0.04 eV more in mid-gap, and has (+3/+2) shallow, about 0.033 eV from the conduction-band bottom by a hydrogen-like model; (+2/+1) shallow, about 0.014 eV from the conduction-band bottom by a hydrogen-like model; (+1/0) shallow, under 0.01 eV from the conduction-band bottom by a hydrogen-like model.", "No charge more positive than +3 was calculated, though it may reach one, so a level may be missing. At a charge of −1, +1 and +3 it has moved so far that it is really an interstitial beside a vacancy. Only the nearest neighbours are listed, so longer bonds may be left out. An element's sites are numbered in the order in which the structure lists them."]}, "run_times": {"this_property": ["Our DFT code, r²SCAN DFPT permittivity and Born charges with their ground state (16 atoms, 80 k-points, further k-points of its own for the field's response): 34 s on 16 vCPUs (Intel Xeon).", "Our DFT code, RPA@r²SCAN dielectric matrix at one q-point with its ground state (16 atoms, 3 k-points, 853 empty bands, 150 eV screening cutoff): 14 s on 16 vCPUs (AMD EPYC).", "Our DFT code, DD-RSH-CAM single point (16 atoms, 81 k-points): 90 s on 16 vCPUs (Intel Xeon).", "Our DFT code, DD-RSH-CAM's screened stand-in single point with band energies (16 atoms, 81 k-points, bands at 10 k-points): 2.2 min on 16 vCPUs (AMD EPYC).", "Our DFT code, r²SCAN single point (16 atoms, 48 k-points): 7 s on 4 vCPUs (AMD EPYC).", "Our DFT code, HSE06 single point with band energies (16 atoms, 81 k-points, bands at 10 k-points): 2.4 min on 16 vCPUs (AMD EPYC).", "Our DFT code, r²SCAN single point with band energies (16 atoms, 96 k-points, bands at 4 k-points): 10 s on 4 vCPUs (AMD EPYC).", "Our DFT code, r²SCAN DFPT Γ-point phonons, permittivity and Born charges with their ground state (16 atoms, 80 k-points, further k-points of its own for the field's response): 58 s on 16 vCPUs (Intel Xeon).", "pydefect, finite-size charge corrections, 87 runs: 2 to 4 s each on 4 vCPUs (AMD EPYC), summing to 3.5 min.", "Its runs, timed or not, include those on the perfect crystal, and the semilocal search for the defect's structures."]}}